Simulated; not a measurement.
{"material": "amorphous AlYO₃ on GaN", "family": "amorphous insulators on GaN and silicon carbide", "design": {"channel": "GaN", "host": "Y", "guest": "Al", "share": 0.5, "nitrogen": 0}, "what": "one periodic stack of amorphous AlYO₃ and GaN(0001), with two interfaces", "formula": "Al23Ga120Y23H18N120O78", "method": "Quenched from the melt with the learned potential PET-MAD, and partly relaxed in r²SCAN with the channel's inner planes held. The barriers use this stack's line-up, HSE06 edges for the channel, and dielectric-dependent PBE0 edges for the vibrating glass. The channel is two mirrored halves, whose backs are capped with hydrogen and face each other across a gap.", "check_against_measurements": {"summary": "Barriers for holes were compared with 18 photoemission values from three groups, mostly of simple oxides on GaN. A change of insulator within one group's values was 0.63 eV off, against 1.03 eV for predicting no change, but among the metal oxides alone it was hardly better than predicting no change. Barriers for electrons failed the same check (1.6 eV off, no better than no change), and oxynitrides, the interface's own dipole and the other properties are unchecked.", "properties": {"barrier for holes": {"bar": "missed, with an error in a change of 0.63 eV, where 0.5 was allowed and predicting no change gives 1.03", "least_change_taken_as_resolved": "0.65 eV"}}, "failed": {"barrier for electrons": "an error in a change of 1.63 eV, against a bar of 0.50 and 1.60 for predicting no change"}}, "known_limit": "Against 12 measured cases on GaN and SiC, ten of this method's conduction edges were within about 0.8 eV, as often high as low. MgO's was about 3 eV too low, and that of an oxide of Al and Ti 1.5 eV too high. So a change in the barrier for electrons between insulators was no better than predicting none.", "caveats": ["By our own rule, a cell is partly crystallised if its cations' strongest Bragg peak is over half a perfect crystal's. Glassy ones have 0.15 to 0.4 of it, and some lie between.", "The hybrid's gaps of these glasses can miss those of real films by about 2 eV either way. Silica's is 9.9 eV against a measured 8.9 (Afanas'ev and Stesmans, 2000), and MgO's barriers on GaN are 2.3 eV for holes and 0.1 for electrons, against a measured 1.2 and 2.8 (Supardan and colleagues, 2019)."], "against_photoemission": "This very pair wasn't compared. In the check's Al₂O₃ on GaN, the insulator's conduction edge over the channel's valence edge is 0.13 eV above the median of 3 series of measurements (whose values span 0.8 eV), and the barrier for holes is within 0.1 eV of the median of 2 series of measurements (whose values span 0.8 eV). In the check's Al₀.₆₄Ti₀.₃₆O₁.₆₈ on GaN, the insulator's conduction edge over the channel's valence edge is 1.55 eV above one group's measured value, and the barrier for holes is 0.66 eV above one group's measured value. This design may miss by another amount.", "quench_ps": 13.8, "partly_crystallised": false, "strongest_bragg_peak_of_the_cations": 0.229, "barriers_ev": {"electrons": 1.648, "holes": 1.616}, "r2scan_gap_at_one_k_point_ev": 2.326, "largest_force_left_ev_angstrom": 0.04, "structure_from_learned_potential": {"lattice_angstrom": [[9.567, 5.524, 0.0], [-9.567, 5.524, 0.0], [0.0, 0.0, 46.639]], "sites_fractional": [["Ga", 0.9969, 0.4999, 0.6017], ["Ga", 0.1621, 0.829, 0.6004], ["Ga", 0.9957, 0.9934, 0.6], ["Ga", 0.1548, 0.322, 0.6011], ["Ga", 0.3231, 0.6596, 0.6026], ["Ga", 0.3364, 0.1693, 0.6011], ["Ga", 0.4953, 0.4975, 0.6024], ["Ga", 0.6623, 0.8263, 0.6033], ["Ga", 0.4947, 0.9953, 0.6019], ["Ga", 0.6642, 0.3319, 0.6011], ["Ga", 0.8306, 0.6634, 0.5998], ["Ga", 0.8277, 0.1616, 0.6004], ["N", 0.1642, 0.6642, 0.587], ["N", 0.3301, 0.998, 0.5879], ["N", 0.1637, 0.1606, 0.5878], ["N", 0.3244, 0.493, 0.5891], ["N", 0.4951, 0.8254, 0.5895], ["N", 0.5001, 0.3359, 0.5873], ["N", 0.6616, 0.6628, 0.5879], ["N", 0.8273, 0.9929, 0.5877], ["N", 0.6613, 0.1624, 0.5877], ["N", 0.8307, 0.4976, 0.5872], ["N", 0.9972, 0.8301, 0.5868], ["N", 0.9937, 0.331, 0.5877], ["Ga", 0.1666, 0.6662, 0.5457], ["Ga", 0.3332, 0.9999, 0.546], ["Ga", 0.1667, 0.166, 0.5458], ["Ga", 0.3324, 0.4994, 0.5466], ["Ga", 0.4996, 0.832, 0.5467], ["Ga", 0.5004, 0.3342, 0.5458], ["Ga", 0.6657, 0.6663, 0.5461], ["Ga", 0.832, 0.9985, 0.5459], ["Ga", 0.6658, 0.1662, 0.5459], ["Ga", 0.8332, 0.4995, 0.5457], ["Ga", 1.0, 0.833, 0.5453], ["Ga", 0.9993, 0.3336, 0.5459], ["N", 0.0, 0.5, 0.5322], ["N", 0.1667, 0.8333, 0.5322], ["N", 0.0, 0.0, 0.5322], ["N", 0.1667, 0.3333, 0.5322], ["N", 0.3333, 0.6667, 0.5322], ["N", 0.3333, 0.1667, 0.5322], ["N", 0.5, 0.5, 0.5322], ["N", 0.6667, 0.8333, 0.5322], ["N", 0.5, 0.0, 0.5322], ["N", 0.6667, 0.3333, 0.5322], ["N", 0.8333, 0.6667, 0.5322], ["N", 0.8333, 0.1667, 0.5322], ["Ga", 0.0, 0.5, 0.4902], ["Ga", 0.1667, 0.8333, 0.4902], ["Ga", 0.0, 0.0, 0.4902], ["Ga", 0.1667, 0.3333, 0.4902], ["Ga", 0.3333, 0.6667, 0.4902], ["Ga", 0.3333, 0.1667, 0.4902], ["Ga", 0.5, 0.5, 0.4902], ["Ga", 0.6667, 0.8333, 0.4902], ["Ga", 0.5, 0.0, 0.4902], ["Ga", 0.6667, 0.3333, 0.4902], ["Ga", 0.8333, 0.6667, 0.4902], ["Ga", 0.8333, 0.1667, 0.4902], ["N", 0.1667, 0.6667, 0.4765], ["N", 0.3333, 1.0, 0.4765], ["N", 0.1667, 0.1667, 0.4765], ["N", 0.3333, 0.5, 0.4765], ["N", 0.5, 0.8333, 0.4765], ["N", 0.5, 0.3333, 0.4765], ["N", 0.6667, 0.6667, 0.4765], ["N", 0.8333, 1.0, 0.4765], ["N", 0.6667, 0.1667, 0.4765], ["N", 0.8333, 0.5, 0.4765], ["N", 0.0, 0.8333, 0.4765], ["N", 1.0, 0.3333, 0.4765], ["Ga", 0.1667, 0.6667, 0.4345], ["Ga", 0.3333, 1.0, 0.4345], ["Ga", 0.1667, 0.1667, 0.4345], ["Ga", 0.3333, 0.5, 0.4345], ["Ga", 0.5, 0.8333, 0.4345], ["Ga", 0.5, 0.3333, 0.4345], ["Ga", 0.6667, 0.6667, 0.4345], ["Ga", 0.8333, 1.0, 0.4345], ["Ga", 0.6667, 0.1667, 0.4345], ["Ga", 0.8333, 0.5, 0.4345], ["Ga", 0.0, 0.8333, 0.4345], ["Ga", 1.0, 0.3333, 0.4345], ["N", 0.0, 0.5, 0.4208], ["N", 0.1667, 0.8333, 0.4208], ["N", 0.0, 0.0, 0.4208], ["N", 0.1667, 0.3333, 0.4208], ["N", 0.3333, 0.6667, 0.4208], ["N", 0.3333, 0.1667, 0.4208], ["N", 0.5, 0.5, 0.4208], ["N", 0.6667, 0.8333, 0.4208], ["N", 0.5, 0.0, 0.4208], ["N", 0.6667, 0.3333, 0.4208], ["N", 0.8333, 0.6667, 0.4208], ["N", 0.8333, 0.1667, 0.4208], ["Ga", 0.0, 0.5, 0.3788], ["Ga", 0.1667, 0.8333, 0.3788], ["Ga", 0.0, 0.0, 0.3788], ["Ga", 0.1667, 0.3333, 0.3788], ["Ga", 0.3333, 0.6667, 0.3788], ["Ga", 0.3333, 0.1667, 0.3788], ["Ga", 0.5, 0.5, 0.3788], ["Ga", 0.6667, 0.8333, 0.3788], ["Ga", 0.5, 0.0, 0.3788], ["Ga", 0.6667, 0.3333, 0.3788], ["Ga", 0.8333, 0.6667, 0.3788], ["Ga", 0.8333, 0.1667, 0.3788], ["N", 0.1667, 0.6667, 0.3651], ["N", 0.3333, 1.0, 0.3651], ["N", 0.1667, 0.1667, 0.3651], ["N", 0.3333, 0.5, 0.3651], ["N", 0.5, 0.8333, 0.3651], ["N", 0.5, 0.3333, 0.3651], ["N", 0.6667, 0.6667, 0.3651], ["N", 0.8333, 1.0, 0.3651], ["N", 0.6667, 0.1667, 0.3651], ["N", 0.8333, 0.5, 0.3651], ["N", 0.0, 0.8333, 0.3651], ["N", 1.0, 0.3333, 0.3651], ["H", 0.3333, 1.0, 0.3432], ["H", 0.1667, 0.1667, 0.3432], ["H", 0.3333, 0.5, 0.3432], ["H", 0.5, 0.8333, 0.3432], ["H", 0.6667, 0.6667, 0.3432], ["H", 0.6667, 0.1667, 0.3432], ["H", 0.8333, 0.5, 0.3432], ["H", 0.0, 0.8333, 0.3432], ["H", 1.0, 0.3333, 0.3432], ["Ga", 0.0068, 0.5057, 0.9972], ["Ga", 0.1765, 0.8416, 0.9982], ["Ga", 0.0081, 0.0064, 0.9989], ["Ga", 0.1714, 0.3399, 0.0025], ["Ga", 0.3373, 0.6715, 0.0005], ["Ga", 0.3414, 0.1722, 0.0031], ["Ga", 0.505, 0.5048, 0.0018], ["Ga", 0.6724, 0.8377, 0.0004], ["Ga", 0.5071, 0.0083, 0.9975], ["Ga", 0.6725, 0.3423, 0.9999], ["Ga", 0.8406, 0.6724, 0.0013], ["Ga", 0.839, 0.1664, 0.9983], ["N", 0.1711, 0.6721, 0.0128], ["N", 0.3411, 0.0041, 0.0139], ["N", 0.1709, 0.1718, 0.0144], ["N", 0.3377, 0.5058, 0.0149], ["N", 0.5043, 0.84, 0.0126], ["N", 0.5068, 0.3399, 0.0149], ["N", 0.6731, 0.6724, 0.0147], ["N", 0.8401, 0.0022, 0.0134], ["N", 0.6736, 0.1727, 0.0124], ["N", 0.8423, 0.5046, 0.0135], ["N", 0.0097, 0.8419, 0.013], ["N", 0.0016, 0.3368, 0.0128], ["Ga", 0.1666, 0.6671, 0.055], ["Ga", 0.3344, 0.9993, 0.0555], ["Ga", 0.1664, 0.1667, 0.0561], ["Ga", 0.3341, 0.501, 0.0563], ["Ga", 0.5006, 0.8348, 0.0551], ["Ga", 0.5016, 0.3345, 0.0563], ["Ga", 0.6679, 0.6678, 0.056], ["Ga", 0.8346, 0.0005, 0.0554], ["Ga", 0.6674, 0.1672, 0.0547], ["Ga", 0.835, 0.5003, 0.0553], ["Ga", 0.002, 0.8351, 0.0552], ["Ga", 0.9991, 0.334, 0.0551], ["N", 0.0, 0.5, 0.0694], ["N", 0.1667, 0.8333, 0.0694], ["N", 0.0, 0.0, 0.0694], ["N", 0.1667, 0.3333, 0.0694], ["N", 0.3333, 0.6667, 0.0694], ["N", 0.3333, 0.1667, 0.0694], ["N", 0.5, 0.5, 0.0694], ["N", 0.6667, 0.8333, 0.0694], ["N", 0.5, 0.0, 0.0694], ["N", 0.6667, 0.3333, 0.0694], ["N", 0.8333, 0.6667, 0.0694], ["N", 0.8333, 0.1667, 0.0694], ["Ga", 0.0, 0.5, 0.1114], ["Ga", 0.1667, 0.8333, 0.1114], ["Ga", 0.0, 0.0, 0.1114], ["Ga", 0.1667, 0.3333, 0.1114], ["Ga", 0.3333, 0.6667, 0.1114], ["Ga", 0.3333, 0.1667, 0.1114], ["Ga", 0.5, 0.5, 0.1114], ["Ga", 0.6667, 0.8333, 0.1114], ["Ga", 0.5, 0.0, 0.1114], ["Ga", 0.6667, 0.3333, 0.1114], ["Ga", 0.8333, 0.6667, 0.1114], ["Ga", 0.8333, 0.1667, 0.1114], ["N", 0.1667, 0.6667, 0.1251], ["N", 0.3333, 1.0, 0.1251], ["N", 0.1667, 0.1667, 0.1251], ["N", 0.3333, 0.5, 0.1251], ["N", 0.5, 0.8333, 0.1251], ["N", 0.5, 0.3333, 0.1251], ["N", 0.6667, 0.6667, 0.1251], ["N", 0.8333, 1.0, 0.1251], ["N", 0.6667, 0.1667, 0.1251], ["N", 0.8333, 0.5, 0.1251], ["N", 0.0, 0.8333, 0.1251], ["N", 1.0, 0.3333, 0.1251], ["Ga", 0.1667, 0.6667, 0.1671], ["Ga", 0.3333, 1.0, 0.1671], ["Ga", 0.1667, 0.1667, 0.1671], ["Ga", 0.3333, 0.5, 0.1671], ["Ga", 0.5, 0.8333, 0.1671], ["Ga", 0.5, 0.3333, 0.1671], ["Ga", 0.6667, 0.6667, 0.1671], ["Ga", 0.8333, 1.0, 0.1671], ["Ga", 0.6667, 0.1667, 0.1671], ["Ga", 0.8333, 0.5, 0.1671], ["Ga", 0.0, 0.8333, 0.1671], ["Ga", 1.0, 0.3333, 0.1671], ["N", 0.0, 0.5, 0.1808], ["N", 0.1667, 0.8333, 0.1808], ["N", 0.0, 0.0, 0.1808], ["N", 0.1667, 0.3333, 0.1808], ["N", 0.3333, 0.6667, 0.1808], ["N", 0.3333, 0.1667, 0.1808], ["N", 0.5, 0.5, 0.1808], ["N", 0.6667, 0.8333, 0.1808], ["N", 0.5, 0.0, 0.1808], ["N", 0.6667, 0.3333, 0.1808], ["N", 0.8333, 0.6667, 0.1808], ["N", 0.8333, 0.1667, 0.1808], ["Ga", 0.0, 0.5, 0.2227], ["Ga", 0.1667, 0.8333, 0.2227], ["Ga", 0.0, 0.0, 0.2227], ["Ga", 0.1667, 0.3333, 0.2227], ["Ga", 0.3333, 0.6667, 0.2227], ["Ga", 0.3333, 0.1667, 0.2227], ["Ga", 0.5, 0.5, 0.2227], ["Ga", 0.6667, 0.8333, 0.2227], ["Ga", 0.5, 0.0, 0.2227], ["Ga", 0.6667, 0.3333, 0.2227], ["Ga", 0.8333, 0.6667, 0.2227], ["Ga", 0.8333, 0.1667, 0.2227], ["N", 0.1667, 0.6667, 0.2365], ["N", 0.3333, 1.0, 0.2365], ["N", 0.1667, 0.1667, 0.2365], ["N", 0.3333, 0.5, 0.2365], ["N", 0.5, 0.8333, 0.2365], ["N", 0.5, 0.3333, 0.2365], ["N", 0.6667, 0.6667, 0.2365], ["N", 0.8333, 1.0, 0.2365], ["N", 0.6667, 0.1667, 0.2365], ["N", 0.8333, 0.5, 0.2365], ["N", 0.0, 0.8333, 0.2365], ["N", 1.0, 0.3333, 0.2365], ["H", 0.3333, 1.0, 0.2583], ["H", 0.1667, 0.1667, 0.2583], ["H", 0.3333, 0.5, 0.2583], ["H", 0.5, 0.8333, 0.2583], ["H", 0.6667, 0.6667, 0.2583], ["H", 0.6667, 0.1667, 0.2583], ["H", 0.8333, 0.5, 0.2583], ["H", 0.0, 0.8333, 0.2583], ["H", 1.0, 0.3333, 0.2583], ["Y", 0.0307, 0.3222, 0.882], ["Y", 0.2621, 0.5305, 0.8175], ["O", 0.1538, 0.9737, 0.7075], ["O", 0.5923, 0.4151, 0.7889], ["Al", 0.7008, 0.1482, 0.8704], ["Y", 0.493, 0.0742, 0.7317], ["O", 0.5951, 0.2886, 0.7443], ["O", 0.6106, 0.9957, 0.6993], ["O", 0.5133, 0.0394, 0.9578], ["O", 0.0068, 0.5332, 0.6402], ["O", 0.2122, 0.336, 0.8573], ["Al", 0.2547, 0.22, 0.8376], ["O", 0.7004, 0.8058, 0.7397], ["Al", 0.1678, 0.8927, 0.8651], ["Al", 0.9802, 0.3124, 0.7671], ["O", 0.8077, 0.8271, 0.848], ["O", 0.6772, 0.3358, 0.6403], ["O", 0.1836, 0.6883, 0.8043], ["Y", 0.6692, 0.0737, 0.8025], ["O", 0.316, 0.2881, 0.6866], ["Y", 0.1411, 0.7829, 0.7268], ["O", 0.1957, 0.858, 0.9587], ["O", 0.7717, 0.9612, 0.8032], ["O", 0.6735, 0.362, 0.9604], ["O", 0.3016, 0.9382, 0.7591], ["Al", 0.9991, 0.4298, 0.7075], ["O", 0.6082, 0.9855, 0.8529], ["Y", 0.0069, 0.7171, 0.9314], ["Al", 0.9687, 0.1341, 0.6553], ["Al", 0.4336, 0.858, 0.8457], ["Al", 0.1867, 0.4986, 0.9454], ["O", 0.9701, 0.9805, 0.6409], ["O", 0.8353, 0.3346, 0.691], ["O", 0.0423, 0.4783, 0.8439], ["O", 0.6657, 0.8013, 0.645], ["O", 0.6576, 0.829, 0.9604], ["O", 0.0317, 0.0424, 0.958], ["Al", 0.1538, 0.678, 0.6594], ["Y", 0.7825, 0.0198, 0.7288], ["Al", 0.1218, 0.0654, 0.8936], ["O", 0.4547, 0.6327, 0.7902], ["O", 0.2038, 0.4744, 0.9088], ["O", 0.8745, 0.5221, 0.8135], ["Al", 0.5018, 0.3705, 0.7548], ["Y", 0.8385, 0.9625, 0.9306], ["Al", 0.7474, 0.6832, 0.7277], ["O", 0.862, 0.2015, 0.844], ["O", 0.436, 0.2643, 0.8452], ["O", 0.6995, 0.2947, 0.8508], ["O", 0.3175, 0.8913, 0.8617], ["Y", 0.8278, 0.5118, 0.6686], ["O", 0.1273, 0.3832, 0.7026], ["O", 0.8267, 0.1393, 0.6397], ["O", 0.6456, 0.055, 0.7569], ["Y", 0.2732, 0.001, 0.6682], ["Y", 0.7973, 0.4593, 0.7671], ["O", 0.4806, 0.1594, 0.6872], ["O", 0.5518, 0.1587, 0.8964], ["Al", 0.5089, 0.6751, 0.9483], ["O", 0.8511, 0.6737, 0.9625], ["O", 0.8291, 0.1386, 0.9592], ["O", 0.2926, 0.6484, 0.6438], ["O", 0.1461, 0.9181, 0.9024], ["Y", 0.4686, 0.6578, 0.7444], ["Y", 0.9319, 0.0367, 0.8365], ["O", 0.3078, 0.7164, 0.7488], ["Al", 0.4675, 0.2995, 0.6695], ["Y", 0.4793, 0.8225, 0.6707], ["Y", 0.1444, 0.1768, 0.7165], ["Al", 0.8654, 0.3616, 0.8292], ["O", 0.5143, 0.5298, 0.9629], ["O", 0.453, 0.8856, 0.807], ["O", 0.0487, 0.6018, 0.6928], ["O", 0.5831, 0.5357, 0.7384], ["O", 0.0255, 0.7419, 0.8518], ["O", 0.4695, 0.6327, 0.6912], ["Y", 0.7063, 0.2119, 0.9376], ["Y", 0.6179, 0.7567, 0.8222], ["O", 0.1412, 0.383, 0.784], ["Y", 0.6729, 0.1657, 0.6661], ["O", 0.8497, 0.7847, 0.9108], ["O", 0.8549, 0.5436, 0.9057], ["O", 0.9406, 0.0809, 0.691], ["O", 0.8318, 0.6797, 0.6392], ["Al", 0.0423, 0.6295, 0.828], ["O", 0.4956, 0.9851, 0.641], ["O", 0.1813, 0.3457, 0.9615], ["O", 0.5407, 0.6585, 0.9128], ["O", 0.3422, 0.3664, 0.8102], ["O", 0.0461, 0.5196, 0.9575], ["O", 0.3429, 0.6479, 0.9597], ["O", 0.313, 0.2816, 0.7536], ["O", 0.477, 0.5024, 0.6418], ["Al", 0.1948, 0.2007, 0.9498], ["O", 0.9856, 0.1713, 0.7504], ["O", 0.8861, 0.6597, 0.7396], ["O", 0.3293, 0.1781, 0.9641], ["O", 0.1259, 0.1343, 0.8087], ["O", 0.5689, 0.4328, 0.8918], ["O", 0.6115, 0.4591, 0.6811], ["Al", 0.8331, 0.8231, 0.6562], ["O", 0.1174, 0.2812, 0.6402], ["Y", 0.6756, 0.5289, 0.9341], ["Al", 0.5137, 0.4131, 0.8206], ["Al", 0.2107, 0.2699, 0.7837], ["Y", 0.7994, 0.6546, 0.8713], ["O", 0.7673, 0.7261, 0.689], ["Al", 0.317, 0.812, 0.7804], ["Y", 0.275, 0.447, 0.6682], ["O", 0.4172, 0.6874, 0.8501], ["O", 0.2484, 0.194, 0.9146], ["O", 0.1638, 0.0523, 0.8571], ["O", 0.5876, 0.5594, 0.8425], ["O", 0.2873, 0.8196, 0.687], ["O", 0.3644, 0.1876, 0.6396], ["Al", 0.5918, 0.6031, 0.6713], ["Al", 0.5581, 0.2894, 0.8733], ["O", 0.8126, 0.1941, 0.9], ["Y", 0.3453, 0.0371, 0.9332], ["Y", 0.4113, 0.5124, 0.8828], ["O", 0.8467, 0.2946, 0.7922], ["O", 0.9784, 0.0879, 0.8904], ["O", 0.1552, 0.8197, 0.6399], ["O", 0.963, 0.4297, 0.7444]]}, "structure_after_r2scan": {"lattice_angstrom": [[9.567, 5.524, 0.0], [-9.567, 5.524, 0.0], [0.0, 0.0, 46.639]], "sites_fractional": [["Ga", 0.9967, 0.4996, 0.6018], ["Ga", 0.1615, 0.8286, 0.6006], ["Ga", 0.9954, 0.9931, 0.6002], ["Ga", 0.1544, 0.3216, 0.6014], ["Ga", 0.3225, 0.6589, 0.6028], ["Ga", 0.3364, 0.1694, 0.6016], ["Ga", 0.4949, 0.4976, 0.6025], ["Ga", 0.6621, 0.8262, 0.6033], ["Ga", 0.494, 0.9947, 0.6022], ["Ga", 0.6643, 0.3315, 0.6013], ["Ga", 0.83, 0.6631, 0.6001], ["Ga", 0.8272, 0.1612, 0.6006], ["N", 0.164, 0.6641, 0.587], ["N", 0.3298, 0.998, 0.5881], ["N", 0.1636, 0.1604, 0.588], ["N", 0.3237, 0.4925, 0.5892], ["N", 0.4947, 0.8251, 0.5897], ["N", 0.4999, 0.3357, 0.5875], ["N", 0.6613, 0.6627, 0.5879], ["N", 0.8273, 0.9929, 0.5878], ["N", 0.6608, 0.1615, 0.5879], ["N", 0.8306, 0.4977, 0.5873], ["N", 0.9968, 0.8298, 0.5869], ["N", 0.9934, 0.3305, 0.5878], ["Ga", 0.1666, 0.6663, 0.5457], ["Ga", 0.3331, 1.0, 0.5462], ["Ga", 0.1667, 0.166, 0.546], ["Ga", 0.3321, 0.4992, 0.5466], ["Ga", 0.4995, 0.832, 0.5468], ["Ga", 0.5004, 0.3343, 0.546], ["Ga", 0.6657, 0.6663, 0.5461], ["Ga", 0.832, 0.9986, 0.5459], ["Ga", 0.6657, 0.1661, 0.5461], ["Ga", 0.8332, 0.4997, 0.5458], ["Ga", 0.9999, 0.833, 0.5454], ["Ga", 0.9993, 0.3336, 0.546], ["N", 0.0, 0.5, 0.5322], ["N", 0.1667, 0.8333, 0.5322], ["N", 0.0, 0.0, 0.5322], ["N", 0.1667, 0.3333, 0.5322], ["N", 0.3333, 0.6667, 0.5322], ["N", 0.3333, 0.1667, 0.5322], ["N", 0.5, 0.5, 0.5322], ["N", 0.6667, 0.8333, 0.5322], ["N", 0.5, 0.0, 0.5322], ["N", 0.6667, 0.3333, 0.5322], ["N", 0.8333, 0.6667, 0.5322], ["N", 0.8333, 0.1667, 0.5322], ["Ga", 0.0, 0.5, 0.4902], ["Ga", 0.1667, 0.8333, 0.4902], ["Ga", 0.0, 0.0, 0.4902], ["Ga", 0.1667, 0.3333, 0.4902], ["Ga", 0.3333, 0.6667, 0.4902], ["Ga", 0.3333, 0.1667, 0.4902], ["Ga", 0.5, 0.5, 0.4902], ["Ga", 0.6667, 0.8333, 0.4902], ["Ga", 0.5, 0.0, 0.4902], ["Ga", 0.6667, 0.3333, 0.4902], ["Ga", 0.8333, 0.6667, 0.4902], ["Ga", 0.8333, 0.1667, 0.4902], ["N", 0.1667, 0.6667, 0.4765], ["N", 0.3333, 1.0, 0.4765], ["N", 0.1667, 0.1667, 0.4765], ["N", 0.3333, 0.5, 0.4765], ["N", 0.5, 0.8333, 0.4765], ["N", 0.5, 0.3333, 0.4765], ["N", 0.6667, 0.6667, 0.4765], ["N", 0.8333, 1.0, 0.4765], ["N", 0.6667, 0.1667, 0.4765], ["N", 0.8333, 0.5, 0.4765], ["N", 0.0, 0.8333, 0.4765], ["N", 1.0, 0.3333, 0.4765], ["Ga", 0.1667, 0.6667, 0.4345], ["Ga", 0.3333, 1.0, 0.4345], ["Ga", 0.1667, 0.1667, 0.4345], ["Ga", 0.3333, 0.5, 0.4345], ["Ga", 0.5, 0.8333, 0.4345], ["Ga", 0.5, 0.3333, 0.4345], ["Ga", 0.6667, 0.6667, 0.4345], ["Ga", 0.8333, 1.0, 0.4345], ["Ga", 0.6667, 0.1667, 0.4345], ["Ga", 0.8333, 0.5, 0.4345], ["Ga", 0.0, 0.8333, 0.4345], ["Ga", 1.0, 0.3333, 0.4345], ["N", 0.0, 0.5, 0.4208], ["N", 0.1667, 0.8333, 0.4208], ["N", 0.0, 0.0, 0.4208], ["N", 0.1667, 0.3333, 0.4208], ["N", 0.3333, 0.6667, 0.4208], ["N", 0.3333, 0.1667, 0.4208], ["N", 0.5, 0.5, 0.4208], ["N", 0.6667, 0.8333, 0.4208], ["N", 0.5, 0.0, 0.4208], ["N", 0.6667, 0.3333, 0.4208], ["N", 0.8333, 0.6667, 0.4208], ["N", 0.8333, 0.1667, 0.4208], ["Ga", 0.0, 0.5, 0.3788], ["Ga", 0.1667, 0.8333, 0.3788], ["Ga", 0.0, 0.0, 0.3788], ["Ga", 0.1667, 0.3333, 0.3788], ["Ga", 0.3333, 0.6667, 0.3788], ["Ga", 0.3333, 0.1667, 0.3788], ["Ga", 0.5, 0.5, 0.3788], ["Ga", 0.6667, 0.8333, 0.3788], ["Ga", 0.5, 0.0, 0.3788], ["Ga", 0.6667, 0.3333, 0.3788], ["Ga", 0.8333, 0.6667, 0.3788], ["Ga", 0.8333, 0.1667, 0.3788], ["N", 0.1667, 0.6667, 0.3651], ["N", 0.3333, 1.0, 0.3651], ["N", 0.1667, 0.1667, 0.3651], ["N", 0.3333, 0.5, 0.3651], ["N", 0.5, 0.8333, 0.3651], ["N", 0.5, 0.3333, 0.3651], ["N", 0.6667, 0.6667, 0.3651], ["N", 0.8333, 1.0, 0.3651], ["N", 0.6667, 0.1667, 0.3651], ["N", 0.8333, 0.5, 0.3651], ["N", 0.0, 0.8333, 0.3651], ["N", 1.0, 0.3333, 0.3651], ["H", 0.3333, 1.0, 0.3432], ["H", 0.1667, 0.1667, 0.3432], ["H", 0.3333, 0.5, 0.3432], ["H", 0.5, 0.8333, 0.3432], ["H", 0.6667, 0.6667, 0.3432], ["H", 0.6667, 0.1667, 0.3432], ["H", 0.8333, 0.5, 0.3432], ["H", 0.0, 0.8333, 0.3432], ["H", 1.0, 0.3333, 0.3432], ["Ga", 0.0065, 0.5048, 0.9974], ["Ga", 0.1752, 0.8405, 0.9982], ["Ga", 0.0069, 0.0056, 0.9988], ["Ga", 0.1707, 0.3389, 0.0025], ["Ga", 0.3366, 0.6709, 0.0004], ["Ga", 0.3404, 0.1713, 0.0031], ["Ga", 0.5043, 0.5045, 0.0019], ["Ga", 0.6715, 0.8371, 0.0001], ["Ga", 0.506, 0.0077, 0.9975], ["Ga", 0.6718, 0.3416, 0.9999], ["Ga", 0.8393, 0.6713, 0.0011], ["Ga", 0.8381, 0.1661, 0.9983], ["N", 0.1709, 0.6717, 0.0129], ["N", 0.3403, 0.0035, 0.0139], ["N", 0.17, 0.1711, 0.0144], ["N", 0.3369, 0.5053, 0.0149], ["N", 0.5037, 0.8394, 0.0125], ["N", 0.506, 0.3393, 0.0148], ["N", 0.6724, 0.6722, 0.0147], ["N", 0.8392, 0.0015, 0.0133], ["N", 0.6727, 0.172, 0.0126], ["N", 0.8419, 0.5041, 0.0136], ["N", 0.0087, 0.8412, 0.013], ["N", 0.0014, 0.3361, 0.013], ["Ga", 0.1666, 0.6672, 0.055], ["Ga", 0.3343, 0.9993, 0.0555], ["Ga", 0.1662, 0.1666, 0.0561], ["Ga", 0.3339, 0.501, 0.0563], ["Ga", 0.5004, 0.8347, 0.055], ["Ga", 0.5014, 0.3344, 0.0562], ["Ga", 0.6679, 0.6679, 0.056], ["Ga", 0.8344, 0.0003, 0.0552], ["Ga", 0.6672, 0.1671, 0.0547], ["Ga", 0.8349, 0.5002, 0.0553], ["Ga", 0.0018, 0.8349, 0.0551], ["Ga", 0.999, 0.3338, 0.0551], ["N", 0.0, 0.5, 0.0694], ["N", 0.1667, 0.8333, 0.0694], ["N", 0.0, 0.0, 0.0694], ["N", 0.1667, 0.3333, 0.0694], ["N", 0.3333, 0.6667, 0.0694], ["N", 0.3333, 0.1667, 0.0694], ["N", 0.5, 0.5, 0.0694], ["N", 0.6667, 0.8333, 0.0694], ["N", 0.5, 0.0, 0.0694], ["N", 0.6667, 0.3333, 0.0694], ["N", 0.8333, 0.6667, 0.0694], ["N", 0.8333, 0.1667, 0.0694], ["Ga", 0.0, 0.5, 0.1114], ["Ga", 0.1667, 0.8333, 0.1114], ["Ga", 0.0, 0.0, 0.1114], ["Ga", 0.1667, 0.3333, 0.1114], ["Ga", 0.3333, 0.6667, 0.1114], ["Ga", 0.3333, 0.1667, 0.1114], ["Ga", 0.5, 0.5, 0.1114], ["Ga", 0.6667, 0.8333, 0.1114], ["Ga", 0.5, 0.0, 0.1114], ["Ga", 0.6667, 0.3333, 0.1114], ["Ga", 0.8333, 0.6667, 0.1114], ["Ga", 0.8333, 0.1667, 0.1114], ["N", 0.1667, 0.6667, 0.1251], ["N", 0.3333, 1.0, 0.1251], ["N", 0.1667, 0.1667, 0.1251], ["N", 0.3333, 0.5, 0.1251], ["N", 0.5, 0.8333, 0.1251], ["N", 0.5, 0.3333, 0.1251], ["N", 0.6667, 0.6667, 0.1251], ["N", 0.8333, 1.0, 0.1251], ["N", 0.6667, 0.1667, 0.1251], ["N", 0.8333, 0.5, 0.1251], ["N", 0.0, 0.8333, 0.1251], ["N", 1.0, 0.3333, 0.1251], ["Ga", 0.1667, 0.6667, 0.1671], ["Ga", 0.3333, 1.0, 0.1671], ["Ga", 0.1667, 0.1667, 0.1671], ["Ga", 0.3333, 0.5, 0.1671], ["Ga", 0.5, 0.8333, 0.1671], ["Ga", 0.5, 0.3333, 0.1671], ["Ga", 0.6667, 0.6667, 0.1671], ["Ga", 0.8333, 1.0, 0.1671], ["Ga", 0.6667, 0.1667, 0.1671], ["Ga", 0.8333, 0.5, 0.1671], ["Ga", 0.0, 0.8333, 0.1671], ["Ga", 1.0, 0.3333, 0.1671], ["N", 0.0, 0.5, 0.1808], ["N", 0.1667, 0.8333, 0.1808], ["N", 0.0, 0.0, 0.1808], ["N", 0.1667, 0.3333, 0.1808], ["N", 0.3333, 0.6667, 0.1808], ["N", 0.3333, 0.1667, 0.1808], ["N", 0.5, 0.5, 0.1808], ["N", 0.6667, 0.8333, 0.1808], ["N", 0.5, 0.0, 0.1808], ["N", 0.6667, 0.3333, 0.1808], ["N", 0.8333, 0.6667, 0.1808], ["N", 0.8333, 0.1667, 0.1808], ["Ga", 0.0, 0.5, 0.2227], ["Ga", 0.1667, 0.8333, 0.2227], ["Ga", 0.0, 0.0, 0.2227], ["Ga", 0.1667, 0.3333, 0.2227], ["Ga", 0.3333, 0.6667, 0.2227], ["Ga", 0.3333, 0.1667, 0.2227], ["Ga", 0.5, 0.5, 0.2227], ["Ga", 0.6667, 0.8333, 0.2227], ["Ga", 0.5, 0.0, 0.2227], ["Ga", 0.6667, 0.3333, 0.2227], ["Ga", 0.8333, 0.6667, 0.2227], ["Ga", 0.8333, 0.1667, 0.2227], ["N", 0.1667, 0.6667, 0.2365], ["N", 0.3333, 1.0, 0.2365], ["N", 0.1667, 0.1667, 0.2365], ["N", 0.3333, 0.5, 0.2365], ["N", 0.5, 0.8333, 0.2365], ["N", 0.5, 0.3333, 0.2365], ["N", 0.6667, 0.6667, 0.2365], ["N", 0.8333, 1.0, 0.2365], ["N", 0.6667, 0.1667, 0.2365], ["N", 0.8333, 0.5, 0.2365], ["N", 0.0, 0.8333, 0.2365], ["N", 1.0, 0.3333, 0.2365], ["H", 0.3333, 1.0, 0.2583], ["H", 0.1667, 0.1667, 0.2583], ["H", 0.3333, 0.5, 0.2583], ["H", 0.5, 0.8333, 0.2583], ["H", 0.6667, 0.6667, 0.2583], ["H", 0.6667, 0.1667, 0.2583], ["H", 0.8333, 0.5, 0.2583], ["H", 0.0, 0.8333, 0.2583], ["H", 1.0, 0.3333, 0.2583], ["Y", 0.0289, 0.3204, 0.8818], ["Y", 0.2613, 0.531, 0.8175], ["O", 0.1561, 0.9741, 0.7076], ["O", 0.5904, 0.4154, 0.7889], ["Al", 0.6998, 0.1473, 0.8703], ["Y", 0.4901, 0.071, 0.732], ["O", 0.5922, 0.2852, 0.7448], ["O", 0.609, 0.9936, 0.6995], ["O", 0.5103, 0.0369, 0.9579], ["O", 0.0065, 0.5322, 0.6403], ["O", 0.2095, 0.3321, 0.8575], ["Al", 0.2529, 0.2183, 0.8373], ["O", 0.6992, 0.8038, 0.7401], ["Al", 0.1662, 0.8907, 0.865], ["Al", 0.9787, 0.3121, 0.7671], ["O", 0.8067, 0.8265, 0.8482], ["O", 0.6796, 0.3348, 0.6402], ["O", 0.1818, 0.6875, 0.8045], ["Y", 0.6656, 0.0724, 0.8026], ["O", 0.3158, 0.2898, 0.6875], ["Y", 0.1398, 0.7823, 0.727], ["O", 0.1917, 0.8559, 0.9588], ["O", 0.7688, 0.9604, 0.8035], ["O", 0.6709, 0.3581, 0.9605], ["O", 0.299, 0.9371, 0.7595], ["Al", 0.9976, 0.4295, 0.7077], ["O", 0.6054, 0.985, 0.8527], ["Y", 0.0027, 0.7195, 0.931], ["Al", 0.9674, 0.1338, 0.6555], ["Al", 0.4313, 0.8562, 0.8458], ["Al", 0.1856, 0.4962, 0.9454], ["O", 0.9687, 0.98, 0.6411], ["O", 0.8338, 0.3339, 0.6913], ["O", 0.0404, 0.4769, 0.8439], ["O", 0.6651, 0.8026, 0.6448], ["O", 0.6566, 0.8278, 0.9602], ["O", 0.0291, 0.0418, 0.958], ["Al", 0.1527, 0.6767, 0.6595], ["Y", 0.7806, 0.0177, 0.7292], ["Al", 0.1227, 0.0663, 0.8931], ["O", 0.4536, 0.6321, 0.7903], ["O", 0.2021, 0.4718, 0.9088], ["O", 0.8727, 0.5206, 0.8134], ["Al", 0.5001, 0.3691, 0.7549], ["Y", 0.8373, 0.9643, 0.9299], ["Al", 0.7455, 0.6814, 0.7276], ["O", 0.8601, 0.201, 0.8442], ["O", 0.4347, 0.2629, 0.8448], ["O", 0.6992, 0.2952, 0.851], ["O", 0.3145, 0.886, 0.8626], ["Y", 0.8269, 0.5102, 0.6684], ["O", 0.1261, 0.3834, 0.7028], ["O", 0.8254, 0.1388, 0.6399], ["O", 0.6421, 0.0512, 0.7571], ["Y", 0.275, 0.9988, 0.6683], ["Y", 0.7951, 0.4585, 0.7672], ["O", 0.4801, 0.1591, 0.6878], ["O", 0.5513, 0.1578, 0.8962], ["Al", 0.5083, 0.6734, 0.948], ["O", 0.847, 0.6697, 0.9625], ["O", 0.8267, 0.1385, 0.9594], ["O", 0.2916, 0.6474, 0.6439], ["O", 0.1445, 0.9183, 0.9023], ["Y", 0.4672, 0.657, 0.7446], ["Y", 0.9296, 0.0356, 0.8363], ["O", 0.3077, 0.717, 0.749], ["Al", 0.4649, 0.2978, 0.6705], ["Y", 0.4784, 0.8208, 0.6709], ["Y", 0.1427, 0.1752, 0.7167], ["Al", 0.8639, 0.3605, 0.829], ["O", 0.514, 0.5293, 0.9631], ["O", 0.4498, 0.8847, 0.8072], ["O", 0.0471, 0.6008, 0.6928], ["O", 0.5816, 0.5339, 0.7383], ["O", 0.0226, 0.7397, 0.8521], ["O", 0.4682, 0.6315, 0.6914], ["Y", 0.7027, 0.2082, 0.9373], ["Y", 0.6166, 0.756, 0.8223], ["O", 0.139, 0.3828, 0.7842], ["Y", 0.6716, 0.1645, 0.6665], ["O", 0.8494, 0.7865, 0.9108], ["O", 0.8518, 0.5434, 0.9061], ["O", 0.9395, 0.081, 0.6912], ["O", 0.8302, 0.6795, 0.6394], ["Al", 0.0399, 0.628, 0.828], ["O", 0.4926, 0.9847, 0.6415], ["O", 0.181, 0.3439, 0.9617], ["O", 0.5381, 0.6543, 0.9127], ["O", 0.3395, 0.366, 0.8104], ["O", 0.0456, 0.5158, 0.958], ["O", 0.3422, 0.6456, 0.9597], ["O", 0.3116, 0.2809, 0.7538], ["O", 0.4759, 0.5054, 0.6417], ["Al", 0.193, 0.1984, 0.9496], ["O", 0.984, 0.1709, 0.7505], ["O", 0.8841, 0.6581, 0.7395], ["O", 0.3258, 0.1738, 0.9641], ["O", 0.1236, 0.1337, 0.8086], ["O", 0.5655, 0.4292, 0.8918], ["O", 0.6102, 0.4581, 0.681], ["Al", 0.8311, 0.8229, 0.6563], ["O", 0.117, 0.2807, 0.6405], ["Y", 0.6719, 0.524, 0.934], ["Al", 0.5112, 0.4131, 0.8204], ["Al", 0.2082, 0.2697, 0.7837], ["Y", 0.7969, 0.6541, 0.8714], ["O", 0.7644, 0.7257, 0.689], ["Al", 0.3147, 0.8114, 0.7806], ["Y", 0.2741, 0.4472, 0.6686], ["O", 0.4159, 0.6863, 0.8501], ["O", 0.2476, 0.1937, 0.9145], ["O", 0.1642, 0.0509, 0.8568], ["O", 0.5852, 0.5581, 0.8427], ["O", 0.2858, 0.8166, 0.6872], ["O", 0.3643, 0.1878, 0.6402], ["Al", 0.59, 0.6017, 0.6714], ["Al", 0.5561, 0.2875, 0.8729], ["O", 0.8102, 0.1876, 0.9001], ["Y", 0.3423, 0.0337, 0.9331], ["Y", 0.4091, 0.5091, 0.8825], ["O", 0.8442, 0.2925, 0.7921], ["O", 0.9788, 0.0878, 0.8902], ["O", 0.1546, 0.8184, 0.64], ["O", 0.9615, 0.4293, 0.7445]]}, "definitions": "The barrier for holes is the channel's valence edge less the insulator's, and that for electrons is the insulator's conduction edge less the channel's. By our own rule, the glass's valence edge passes over one filled level for every 20 anions, which in oxides usually puts it 0.2 to 0.7 eV under the highest, and with nitrogen can put it further. Its conduction edge passes over up to as many empty levels that are spread over fewer than ten atoms.", "run_times": ["r²SCAN and HSE06 on the channel's crystal (4 atoms): 11 s on 16 vCPUs (Intel Xeon).", "melt, quench and vibrations of the glass with PET-MAD, 6 runs (110 atoms): 1,494 to 2,301 s each on 4 vCPUs (AMD EPYC).", "r²SCAN relaxation of the glass in the DFT code, 6 runs (110 atoms): 90 to 662 s each on 16 vCPUs (AMD EPYC, Intel Xeon).", "levels of the glass in the DFT code, once with HSE06 and twice with dielectric-dependent PBE0, 6 runs (110 atoms): 173 to 328 s each on 16 vCPUs (AMD EPYC, Intel Xeon).", "melt and quench of the insulator on the channel with PET-MAD, 10 runs (292 atoms): 1,172 to 1,667 s each on 16 vCPUs (AMD EPYC).", "r²SCAN relaxation of the stack in the DFT code, 10 runs (382 atoms): 294 to 657 s each on 16 vCPUs (AMD EPYC, Intel Xeon)."]}